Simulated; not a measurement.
{"formula": "InP", "crystal": "InP", "space_group": "F-43m", "property": "how much a point defect lowers the lattice thermal conductivity", "of": {"defect": "Ag on In's site", "site": "4a (0, 0, 0)", "charge": -2, "unpaired_electrons": 0, "guest's_distance_from_that_site_in_r²SCAN_Å": 0.0, "masses_amu": {"Ag": 107.9, "In": 114.8}, "1e20_per_cm3_as_percent_of_the_atoms": 0.26}, "series": ["Defects on In's site in InP, at a charge of −2, as scatterers of heat", "Ag on In's site in InP, at each charge, as a scatterer of heat", "Ag on In's site in different crystals, at a charge of −2, as a scatterer of heat"], "method": {"programs": "VASP 6.6.1 for the forces, phono3py 4.13 for three-phonon scattering and the Boltzmann equation, FourPhonon 1.3 for four-phonon scattering, and our own scripts for the sum over the three lowest branches, isotope scattering (by Tamura's formula), relaxations, force constants and T-matrix", "steps": ["The defect's spin and starting structure were taken from a separate search of ours in VASP, among several structures. By that search's energies in r²SCAN+rVV10, set against HSE06's band edges, this is its stable charge for Fermi levels from 0.86 to 1.42 eV above the valence-band top, in a gap of 1.42 eV.", "It was relaxed in r²SCAN in supercells of 64 and 216 sites, and from r²SCAN's structure in HSE06 and in PBEsol in 64, each at that method's own lattice constants, in a uniform background charge. Since one k-point can distort a defect in the small supercell, r²SCAN relaxed it there with 4 symmetric ones, and the force that one alone then leaves was taken out of the other two methods' relaxations. Its distances and stretching constants are given for the large supercell in r²SCAN, and for the small one in the other two.", "In each of those, force constants were calculated for the guest and its first neighbours, and for any far-moved or spin-bearing atoms and their neighbours, by moves of ±0.02 Å, with symmetry used for equivalent atoms. In r²SCAN's small supercell that was done for the nearest 17 atoms, out to about the second neighbours, and every method takes the outer ones' part from there. HSE06 and PBEsol take the change from the small supercell to the large one from r²SCAN. Further out, to about 12 Å, the change in the force constants comes from the defect's strain and the pure crystal's third-order constants.", "Each phonon's rate of scattering is the T-matrix's, which holds to all orders for one defect in an endless crystal (after Mingo and others, 2010). It's averaged over the defect's orientations, multiplied by the concentration, and added to the phonon's other rates. A rate that is given for a frequency is a weighted mean over the phonons within about 12% of it, each scaled to it as the fourth power (or within about 20% and as the square, for the pure crystal's). So near a sharp resonance it can be far from the rate at that very frequency. Mass and bonds interfere, so their separate parts don't add up to the whole. A resonance here is a frequency at which one scattering channel's phase shift rises through an odd multiple of π/2, where that channel scatters as strongly as it can. It may be sharp or very broad, and is counted only if the shift goes on by at least 0.1π before it falls back. The shifts are found with the crystal's spectrum smoothed over about 0.2% of its highest frequency, so a resonance that needs a sharper feature of that spectrum, such as a flat band's edge, isn't counted. In 200 tests on coarser grids of frequencies and wavevectors, 96% gave the same result within 3%. In the others the lowest resonance moved by up to 60%, or was found on only one grid.", "The pure crystal was relaxed in each method, at 0 K and with no thermal expansion. HSE06's was relaxed in r²SCAN with the hybrid's change in the forces and stress added, as found in a supercell of 64 atoms.", "Its harmonic force constants come from moving each atom by ±0.02 Å, in r²SCAN in a supercell of 216 atoms. HSE06's and PBEsol's are those, plus the method's own difference from r²SCAN in 64 atoms. Each supercell has one k-point, away from Γ, and a cutoff of 420 eV. The host's In has its d shell in the PAW core. The dipoles' long-range part has VASP's Born charges in PBEsol, and the electronic permittivity in r²SCAN from our DFT code. It's multiplied by 1.01 in HSE06 and 0.87 in PBEsol, as fitted to their distant force constants.", "Its third- and fourth-order constants were fitted to the forces in small, randomly shaken supercells, in r²SCAN and in PBEsol. HSE06 has no fit of its own. It takes r²SCAN's, with the third order multiplied by 1.04, the ratio of the two methods' cubic forces in one shaken supercell.", "The conductivity is the lattice's alone, with three-phonon, four-phonon and natural isotope scattering, and is a mean over directions unless one is named. Relaxation times were summed over a mesh of 29,791 wavevectors, except in the three lowest branches, which our own script summed over 6,000 distinct ones that crowd towards Γ. There the three- and four-phonon rates are interpolated, with the three-phonon ones near Γ calculated on meshes two and four times as fine. For longer waves than were calculated, both are taken to fall as the square of the frequency. What the full solution of the Boltzmann equation adds to the relaxation times' result was taken from a mesh of 9,261 wavevectors, and the tunnelling between branches was added."], "known_error": "This method missed our pass mark against measurements at 300 K. For 11 impurities that give few free carriers, r²SCAN's added thermal resistivity is typically off by a factor of 1.6, either way, where the mark was 1.5. The worst three are off by 2.5 to 3, and the conductivity itself typically by 22%. Of 21 pairs of their samples that differ clearly, 15 are in the right order. A twelfth impurity gave no result. It's much worse for dopants that give free carriers. For five in Si, 3C-SiC and GaN, the measured added resistivity is typically four times r²SCAN's, and can be far more, probably because the carriers' own scattering is left out. So these values aren't those of a crystal with that many free carriers. The change in the force constants is cut off beyond the nearest atoms, in every method alike. Against r²SCAN's own forces for a frozen sound wave, on ten dopants, that put the bonds' part of the scattering off by about 10% in the middle of the acoustic band, and by a typical factor of 1.5 (2.7 at worst) at the lowest frequencies tested, either way. Against published calculations of 12 defects, r²SCAN's added resistivity is within 40% for nine. For three shallow dopants it's about two to four times smaller than theirs, which we haven't explained."}, "results": {"r²SCAN": {"mean_conductivity_at_300_K_without_free_carriers_W_per_m_K": {"pure": 63.4, "1e17 per cm³": 63.3, "1e18 per cm³": 61.8, "1e19 per cm³": 52.5, "1e20 per cm³": 30.8, "1e21 per cm³": 14.9}, "defects_per_cm3_that_lower_it_by": {"a tenth": 4.8e+18, "half": 9e+19}, "with_1e20_defects_per_cm3": {"fall_at_300_K_percent": 51, "added_thermal_resistivity_at_300_K_m_K_per_kW": 17, "conductivity_at_300_K_with_part_of_the_scattering_W_per_m_K": {"the change of mass alone": 62.5, "the change of the bonds alone": 29.5}, "other_conductivities_W_per_m_K": {"at 200 K": {"pure": 114, "with_defects": 44.4}, "at 400 K": {"pure": 41.8, "with_defects": 23.7}, "at 600 K": {"pure": 23.1, "with_defects": 16.0}, "with boundaries that limit free paths to 20 nm, at 300 K": {"pure": 5.05, "with_defects": 3.78}, "with boundaries that limit free paths to 100 nm, at 300 K": {"pure": 14.2, "with_defects": 8.59}, "with boundaries that limit free paths to 1000 nm, at 300 K": {"pure": 36.9, "with_defects": 18.3}}, "below_which_half_of_the_heat_is_carried_by_relaxation_times_at_300_K": {"frequency_THz": {"pure": 1.5}, "free_path_nm": {"pure": 620}}, "mean_scattering_rates_of_phonons_at_300_K_per_ns": {"0.5 THz": {"by_the_defects": 0.029, "by_their_mass_alone": 0.00019, "by_their_bonds_alone": 0.03, "in_the_pure_crystal": 1.2}, "1 THz": {"by_the_defects": 0.83, "by_their_mass_alone": 0.0044, "by_their_bonds_alone": 0.91, "in_the_pure_crystal": 5.0}, "1.5 THz": {"by_the_defects": 24, "by_their_mass_alone": 0.05, "by_their_bonds_alone": 33, "in_the_pure_crystal": 5.9}, "2 THz": {"by_the_defects": 46, "by_their_mass_alone": 0.41, "by_their_bonds_alone": 46, "in_the_pure_crystal": 20}}}, "lowest_resonance": "none up to 3.2 THz, below which over 90% of the pure crystal's heat is carried", "the_guest's_neighbours": [{"to": "4 P", "distance_Å": 2.48, "stretching_constant_eV_per_Å2": 3.3}], "In's_neighbours_in_the_pure_crystal": [{"to": "4 P", "distance_Å": 2.58, "stretching_constant_eV_per_Å2": 5.6}], "principal_stiffnesses_against_moving_that_atom_alone_eV_per_Å2": {"Ag": [4.3, 4.3, 4.3], "In in the pure crystal": [9.1, 9.1, 9.1]}}, "HSE06": {"mean_conductivity_at_300_K_without_free_carriers_W_per_m_K": {"pure": 70.2, "1e17 per cm³": 70.0, "1e18 per cm³": 68.3, "1e19 per cm³": 57.5, "1e20 per cm³": 33.6, "1e21 per cm³": 15.8}, "defects_per_cm3_that_lower_it_by": {"a tenth": 4.5e+18, "half": 8.6e+19}, "with_1e20_defects_per_cm3": {"fall_at_300_K_percent": 52, "added_thermal_resistivity_at_300_K_m_K_per_kW": 16, "conductivity_at_300_K_with_part_of_the_scattering_W_per_m_K": {"the change of mass alone": 69.1, "the change of the bonds alone": 32.1}, "other_conductivities_W_per_m_K": {"at 200 K": {"pure": 124, "with_defects": 48.2}, "at 400 K": {"pure": 46.4, "with_defects": 25.9}, "at 600 K": {"pure": 26.5, "with_defects": 17.7}, "with boundaries that limit free paths to 20 nm, at 300 K": {"pure": 5.17, "with_defects": 3.86}, "with boundaries that limit free paths to 100 nm, at 300 K": {"pure": 14.8, "with_defects": 8.94}, "with boundaries that limit free paths to 1000 nm, at 300 K": {"pure": 39.8, "with_defects": 19.6}}, "below_which_half_of_the_heat_is_carried_by_relaxation_times_at_300_K": {"frequency_THz": {"pure": 1.6}, "free_path_nm": {"pure": 690}}, "mean_scattering_rates_of_phonons_at_300_K_per_ns": {"0.5 THz": {"by_the_defects": 0.027, "by_their_mass_alone": 0.00017, "by_their_bonds_alone": 0.027, "in_the_pure_crystal": 1.1}, "1 THz": {"by_the_defects": 0.7, "by_their_mass_alone": 0.0038, "by_their_bonds_alone": 0.76, "in_the_pure_crystal": 4.9}, "1.5 THz": {"by_the_defects": 19, "by_their_mass_alone": 0.038, "by_their_bonds_alone": 27, "in_the_pure_crystal": 4.6}, "2 THz": {"by_the_defects": 49, "by_their_mass_alone": 0.33, "by_their_bonds_alone": 48, "in_the_pure_crystal": 17}}}, "lowest_resonance": "none up to 3.5 THz, below which over 90% of the pure crystal's heat is carried", "the_guest's_neighbours": [{"to": "4 P", "distance_Å": 2.5, "stretching_constant_eV_per_Å2": 3.3}], "In's_neighbours_in_the_pure_crystal": [{"to": "4 P", "distance_Å": 2.56, "stretching_constant_eV_per_Å2": 5.8}], "principal_stiffnesses_against_moving_that_atom_alone_eV_per_Å2": {"Ag": [4.4, 4.4, 4.4], "In in the pure crystal": [9.4, 9.4, 9.4]}}, "PBEsol": {"mean_conductivity_at_300_K_without_free_carriers_W_per_m_K": {"pure": 52.4, "1e17 per cm³": 52.4, "1e18 per cm³": 51.6, "1e19 per cm³": 45.9, "1e20 per cm³": 29.0, "1e21 per cm³": 14.7}, "defects_per_cm3_that_lower_it_by": {"a tenth": 7.5e+18, "half": 1.4e+20}, "with_1e20_defects_per_cm3": {"fall_at_300_K_percent": 45, "added_thermal_resistivity_at_300_K_m_K_per_kW": 15, "conductivity_at_300_K_with_part_of_the_scattering_W_per_m_K": {"the change of mass alone": 51.7, "the change of the bonds alone": 27.9}, "other_conductivities_W_per_m_K": {"at 200 K": {"pure": 97.6, "with_defects": 42.8}, "at 400 K": {"pure": 34.2, "with_defects": 21.9}, "at 600 K": {"pure": 18.5, "with_defects": 14.1}, "with boundaries that limit free paths to 20 nm, at 300 K": {"pure": 4.65, "with_defects": 3.66}, "with boundaries that limit free paths to 100 nm, at 300 K": {"pure": 12.4, "with_defects": 8.17}, "with boundaries that limit free paths to 1000 nm, at 300 K": {"pure": 30.6, "with_defects": 17.2}}, "below_which_half_of_the_heat_is_carried_by_relaxation_times_at_300_K": {"frequency_THz": {"pure": 1.4}, "free_path_nm": {"pure": 630}}, "mean_scattering_rates_of_phonons_at_300_K_per_ns": {"0.5 THz": {"by_the_defects": 0.033, "by_their_mass_alone": 0.00023, "by_their_bonds_alone": 0.033, "in_the_pure_crystal": 1.5}, "1 THz": {"by_the_defects": 1.0, "by_their_mass_alone": 0.0055, "by_their_bonds_alone": 1.1, "in_the_pure_crystal": 4.5}, "1.5 THz": {"by_the_defects": 22, "by_their_mass_alone": 0.08, "by_their_bonds_alone": 28, "in_the_pure_crystal": 9.6}, "2 THz": {"by_the_defects": 38, "by_their_mass_alone": 0.47, "by_their_bonds_alone": 39, "in_the_pure_crystal": 27}}}, "lowest_resonance": "none up to 2.9 THz, below which over 90% of the pure crystal's heat is carried", "the_guest's_neighbours": [{"to": "4 P", "distance_Å": 2.45, "stretching_constant_eV_per_Å2": 3.8}], "In's_neighbours_in_the_pure_crystal": [{"to": "4 P", "distance_Å": 2.57, "stretching_constant_eV_per_Å2": 5.6}], "principal_stiffnesses_against_moving_that_atom_alone_eV_per_Å2": {"Ag": [5.1, 5.1, 5.1], "In in the pure crystal": [8.9, 8.9, 8.9]}}}, "agreement": "At 300 K, 1e20 of these defects per cm³ lower the mean conductivity by 51% in r²SCAN, 52% in HSE06 and 45% in PBEsol. So the methods agree closely on the added resistivity, whose largest value is 1.08 times the smallest. Beside that of the In that it replaces, the guest's mean stiffness is 53% lower in r²SCAN, 53% lower in HSE06 and 42% lower in PBEsol. In every method the change of the bonds alone scatters more than that of mass. None of them has a resonance in the range that was searched.", "structure": {"host": {"cell_in_Å": {"r²SCAN": {"a": 5.947}, "HSE06": {"a": 5.922}, "PBEsol": {"a": 5.932}}, "sites_in_r²SCAN": [["In", "4a", 0.0, 0.0, 0.0], ["P", "4c", 0.25, 0.25, 0.25]], "starting_structure": "a measured one from the Crystallography Open Database"}, "the_guest's_place_in_r²SCAN_as_fractions_of_the_cell": [0.0, 0.0, 0.0], "nearby_atoms_in_r²SCAN_in_Å_from_the_guest_with_x_along_a_and_y_in_the_plane_of_a_and_b": [["Ag", 0.0, 0.0, 0.0], ["P", 1.43, 1.43, 1.44], ["P", -1.43, -1.43, 1.43], ["P", -1.44, 1.43, -1.43], ["P", 1.43, -1.44, -1.43], ["In", 2.93, 2.93, 0.06], ["In", -2.93, -2.93, 0.05], ["In", -2.93, 0.06, -2.94], ["In", -0.06, 2.93, -2.93], ["In", 2.94, 0.06, 2.93], ["In", -0.05, -2.93, 2.93], ["In", 2.94, -2.93, -0.06], ["In", 0.06, -2.93, -2.94], ["In", 2.93, -0.06, -2.93], ["In", -2.93, 2.94, -0.06], ["In", -2.93, -0.05, 2.93], ["In", 0.06, 2.94, 2.93]]}, "notes": {"on all the methods": ["These values are for this defect alone, spread at random, with no clusters or precipitates. The higher concentrations may be far more than the crystal can dissolve.", "A charged defect comes with free carriers or with other defects that balance its charge, and their own scattering is left out, as is any heat that carriers conduct. For a shallow dopant, the free carriers can scatter more than the dopant does.", "The charge's pull on the ions is included only within the supercell. In 16 tests in r²SCAN, carrying it on to 11 Å by Coulomb's law typically raised the added resistivity by about 10% (from −4 to +21%), so it's probably a little low here, unless other charges screen that pull. The rates at the lowest frequencies typically rose by half, and at most nearly threefold, while some others fell. In 56 more tests it moved the lowest resonance by over 10% in about a tenth, and at most by a factor of two.", "Spin–orbit coupling is left out.", "In r²SCAN, the added resistivity at 1e20 per cm³ changes by 1.6% without the finest mesh of wavevectors, by relaxation times, and by 15% if the second neighbours' own force constants come from the strain alone. So the change in the bonds reaches far, and some of it probably lies beyond the atoms that were moved.", "The pure crystal's own force constants and scattering rates were calculated once beforehand, in 161 core-hours, which the runs below leave out.", "VASP prints its BRMIX warning once in a charged cell's first, rough run, since that starts from neutral atoms' density. That one is harmless."]}, "run_times": ["r²SCAN relaxation in VASP, 2 runs (64 to 216 atoms): 343 to 1,252 s each on 32 vCPUs (AMD EPYC).", "r²SCAN relaxation in VASP (64 atoms): 80 s on 16 vCPUs (AMD EPYC).", "r²SCAN force constants in VASP (64 atoms): 459 s on 16 vCPUs (AMD EPYC).", "the change in the force constants, and the supercell's stability, 4 runs: 1 to 3 s each on 4 vCPUs (AMD EPYC, Intel Xeon).", "r²SCAN force constants in VASP, 2 runs (216 atoms): 1,380 to 1,665 s each on 32 vCPUs (AMD EPYC, Intel Xeon).", "the T-matrix, and the Boltzmann equation in phono3py, 3 runs: 268 to 294 s each on 16 vCPUs (AMD EPYC, Intel Xeon).", "the scattering's phase shifts, for any resonances, 3 runs: 92 to 99 s each on 16 vCPUs (AMD EPYC).", "HSE06 relaxation in VASP (64 atoms): 506 s on 16 vCPUs (AMD EPYC).", "HSE06 force constants in VASP (64 atoms): 1,656 s on 16 vCPUs (AMD EPYC).", "PBEsol relaxation in VASP (64 atoms): 124 s on 16 vCPUs (AMD EPYC).", "PBEsol force constants in VASP (64 atoms): 203 s on 16 vCPUs (Intel Xeon)."]}